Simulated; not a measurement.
{"series": "Films of LiAl (B32) with diffuse faces", "what_changes": "the face and the current's direction", "about": "These values are gathered from the members' own records, and the series may have further members that aren't given here. A pair of members is compared in the methods that have both. The methods disagree on it if two put it in opposite orders, each by more than any stated margin, and it's otherwise too close to tell if one is within that margin. Signs are counted likewise. A percentage is null where the mean size is within the margin. Agreement between methods doesn't show that they're right.", "quantities": [{"quantity": "the resistivity at 10 nm and 295 K, in µΩ cm", "methods_and_checks": ["Plane-wave PAW DFT, on perfect crystals, each at its functional's own 0 K lattice. Each film or square line is a flawless single crystal at 295 K, with the bulk's bands, and with walls that are assumed to scatter every electron diffusely. Grain boundaries, liners, surface states and confinement are left out, so the narrowest widths only show that model's limit. It's solved in the relaxation-time approximation, in which each state takes the transport time of the nearest patch of the Fermi surface in the bulk's full Boltzmann solution for scattering by phonons. A mean is over 192 evenly spread orientations, as for long grains in series. This model passed its lab check on elemental metals' films. With diffuse faces the main method differed from 16 measured rises in resistivity of thin single-crystal films, of 6 elemental metals and nearly all from one laboratory, by 39% on average (12 too low), where our limit for passing is 50%, and gave about half of the one magnet's. It differed from 12 less certain values by a factor of 1.5 on average. An earlier study of this model missed a stricter limit on more films. Lines are unchecked. No compound has a firm check. The indices count a conventional cell whose a, b and c are 6.34, 6.34 and 6.34 Å."], "members": [{"member": "(001), with the current along [110]", "r²SCAN": 61.4, "PBEsol": 51.1, "RPBE": 53.5}, {"member": "(001), with the current at right angles to [110]", "r²SCAN": 61.4, "PBEsol": 51.1, "RPBE": 53.5}, {"member": "(110), with the current along [1-10]", "r²SCAN": 58.8, "PBEsol": 47.8, "RPBE": 49.8}, {"member": "(110), with the current at right angles to [1-10]", "r²SCAN": 61.8, "PBEsol": 51.9, "RPBE": 54.3}, {"member": "(111), with the current along [10-1]", "r²SCAN": 59.4, "PBEsol": 48.3, "RPBE": 50.3}, {"member": "(111), with the current at right angles to [10-1]", "r²SCAN": 59.4, "PBEsol": 48.3, "RPBE": 50.3}], "agreement": {"margin": 0.6, "all methods": {"on_each_member's_sign": {"agree": 6, "disagree": 0}, "on_each_pair's_order": {"agree": 9, "disagree": 0, "too_close_to_tell": 6}}, "PBEsol against r²SCAN": {"on_each_member's_sign": {"agree": 6, "disagree": 0}, "on_each_pair's_order": {"agree": 9, "disagree": 0, "too_close_to_tell": 6}, "mean_difference": -10.6, "mean_absolute_difference_as_percent_of_the_mean_size": 17.6, "mean_absolute_difference_in_changes_between_members_as_percent_of_their_mean_size": 39.6}, "RPBE against r²SCAN": {"on_each_member's_sign": {"agree": 6, "disagree": 0}, "on_each_pair's_order": {"agree": 9, "disagree": 0, "too_close_to_tell": 6}, "mean_difference": -8.42, "mean_absolute_difference_as_percent_of_the_mean_size": 13.9, "mean_absolute_difference_in_changes_between_members_as_percent_of_their_mean_size": 55.2}}}]}